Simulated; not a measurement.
{"formula": "Dy2Te5O13", "space_group": "P-1", "property": "band gap", "method": {"name": "HSE06, without phonons or spin–orbit coupling, but for the values that name the coupling", "program": "our DFT code", "known_error": "In our tests on crystals other than halides to which it gave 4 to 6 eV, HSE06 missed 14 measured band gaps by 0.4 eV on average, nearly always too narrow, and 28 edges of absorption by as much, either way."}, "notes": ["HSE06's band edges were sought on its k-mesh, at points where the ground state's bands lie at or near their edges, and where its own levels pointed to a narrower gap. So a place that symmetry doesn't fix is usually taken from those bands, and is only rough.", "Real 4f levels can lie within the gap, and absorb light below it.", "Coordinates of k are in the reciprocal axes of the conventional cell.", "The remaining notes are on the crystal's structure and ground state.", "Dy is calculated as trivalent, with its 4f electrons held in the core, so their moment and levels are left out. Its PAW file is pslibrary's, regenerated with an added f projector that was set by agreement with VASP.", "The ground state's values with spin–orbit coupling are our DFT code's without it, plus the changes that VASP finds in r²SCAN, since our DFT code can't add it with our PAW files that hold 4f electrons in the core."], "values": {"band_gap_eV": 4.18, "gap_type": "indirect", "valence_top_at": "zone-boundary point k = (0.5, 0, 0)", "conduction_bottom_at": "zone-boundary point k = (0, 0.5, 0.5)", "least_direct_gap_eV": 4.27, "least_direct_gap_at": "near k = (0.48, 0.08, −0.05)", "band_gap_with_spin_orbit_eV": 4.15, "least_direct_gap_with_spin_orbit_eV": 4.23}, "structure": {"cell": {"a": 6.933, "b": 8.575, "c": 10.477, "alpha": 88.89, "beta": 86.71, "gamma": 74.99}, "sites": [["Dy", "2i", 0.0034, 0.2652, 0.2636], ["Dy", "2i", 0.4474, 0.4721, 0.3205], ["Te", "2i", 0.1237, 0.3464, 0.6071], ["Te", "2i", 0.1556, 0.8056, 0.1354], ["Te", "2i", 0.2743, 0.3944, 0.9815], ["Te", "2i", 0.2916, 0.8811, 0.4708], ["Te", "2i", 0.4321, 0.9039, 0.8038], ["O", "2i", 0.0466, 0.3494, 0.063], ["O", "2i", 0.0595, 0.0175, 0.1915], ["O", "2i", 0.0609, 0.8195, 0.5319], ["O", "2i", 0.0624, 0.2686, 0.7805], ["O", "2i", 0.1217, 0.49, 0.3933], ["O", "2i", 0.2361, 0.4946, 0.6844], ["O", "2i", 0.3113, 0.7338, 0.7911], ["O", "2i", 0.3299, 0.7427, 0.2688], ["O", "2i", 0.3339, 0.2231, 0.2777], ["O", "2i", 0.3353, 0.514, 0.1149], ["O", "2i", 0.3412, 0.9835, 0.6252], ["O", "2i", 0.4606, 0.1928, 0.0175], ["O", "2i", 0.4649, 0.6733, 0.4963]], "relaxed_in": "r²SCAN+rVV10", "starting_structure": "a measured one from the Crystallography Open Database"}, "ground_state": {"method": "r²SCAN+rVV10", "program": "our DFT code", "energy_above_hull_meV_per_atom": 7, "band_gap_eV": 3.37, "band_gap_with_spin_orbit_eV": 3.34, "magnetic_order_without_4f_moments": "none"}, "notes_on_the_results": {"notes": ["The gap with spin–orbit coupling is HSE06's, less the 0.03 eV that the coupling takes from the gap in VASP's r²SCAN on this structure. That is only an estimate. The least direct gap with it is estimated in the same way. The coupling can't be added in our DFT code, since our PAW files with 4f electrons in the core are only scalar-relativistic."]}, "run_times": {"this_property": ["Our DFT code, HSE06 single point with band energies (40 atoms, 12 k-points, bands at 8 k-points): 5.8 min on 32 vCPUs (AMD EPYC)."]}}